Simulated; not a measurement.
{"formula": "Mo2Ga2C", "space_group": "P6_3/mmc", "property": "lattice thermal conductivity", "of": {"temperature_K": 300}, "method": {"name": "the phonons' Boltzmann equation with three-phonon, four-phonon and isotope scattering but none by electrons, and wave-like tunnelling between branches, on forces from r²SCAN", "program": "The DFT code, phono3py 4.13 and FourPhonon 1.3, with our own scripts for the force constants", "known_error": "In our test on six metals, against the lattice's part in published calculations that have the electrons' scattering, three came within 15% and three were about 2 to 4 times too high, and four carbides and nitrides that we checked for their high values were 4 to 9 times too high."}, "notes": ["The crystal is taken as perfectly ordered, and any mixing of its elements on one kind of site, as in a solid solution, would usually lower the conductivity, and greatly if their masses differ widely.", "The conductivity is a mean over directions, for the perfect lattice as it is at 0 K, whether or not that survives to this temperature.", "The force constants were fitted to the forces in 68 randomly displaced supercells, without the long-range forces of Born charges, which need a gap.", "In r²SCAN the crystal has no gap, or one of under 0.1 eV. Heat that electrons carry, which is most of a good metal's, is left out, and so is their scattering of phonons. In our test, InAs, InSb and black phosphorus, whose calculated gaps are under 0.1 eV, came within 13% of their measured conductivities. Cu, TiC and θ-TaN came within 15% of the lattice's part in published calculations that have that scattering, but W was 4 times as high. Al was about 2 to 3.5 times as high as published even without it. TiN, HfN, TaC and NbC, which were checked for their high values, were 4 to 9 times as high as published lattice parts.", "The strongest bonds set the cubic forces' share, which says little of a loosely held atom.", "The carriers' medians are weighted by the heat that each mode carries, and that of the free path needn't be the product of the other two. These medians follow whichever modes still carry the heat, so more scattering can raise them.", "Branches are counted from the lowest at each wavevector.", "The phonons' mesh has 867 wavevectors, and a listed mode's share of the heat is that of all its equivalent wavevectors together. The modes nearest Γ also stand for the longer waves that the mesh misses, so their shares, and those of the lowest frequencies, depend on the mesh.", "Tunnelling between branches is in the conductivity, and is left out of the shares of the heat and of the medians. Tunnelling isn't calculated again for any figure in grains, with one isotope or without four-phonon scattering.", "The grains' walls are taken to scatter every phonon.", "The heat capacity and the diffusivity too are the vibrations' alone.", "The supercells' electrons are smeared by 0.2 eV, which weakens any anomaly that comes from the Fermi surface.", "Wavevectors q are in the reciprocal axes of the conventional cell."], "structure": {"cell": {"a": 3.048, "c": 17.96}, "sites": [["Mo", "4f", "1/3", "2/3", 0.0652], ["Ga", "4f", "1/3", "2/3", 0.6817], ["C", "2a", 0, 0, 0]], "relaxed_in": "r²SCAN", "starting_structure": "a calculated one from the Materials Cloud three-dimensional crystals database, as copied in the data set Massive Atomic Diversity"}, "values": {"conductivity_W_per_m_K": 8.4, "conductivity_by_axis_W_per_m_K": {"a": 9.3, "b": 9.3, "c": 6.7}, "isotopically_pure_conductivity_W_per_m_K": 8.8, "conductivity_in_100_nm_grains_W_per_m_K": 5.6, "lattice_thermal_diffusivity_mm2_per_s": 3.4, "isochoric_heat_capacity_MJ_per_m3_K": 2.45, "heat_carriers": {"median_free_path_nm": 24, "median_speed_km_per_s": 2.6, "median_lifetime_ps": 11, "percent_of_heat_capacity_that_carries_half_the_heat": 1.8}, "frequency_below_which_heat_is_carried_cm-1": {"50%": 74, "90%": 205}, "percent_of_heat_by_frequency_cm-1": {"0 to 50": 32, "50 to 100": 29, "100 to 150": 19, "150 to 200": 9, "200 to 250": 6, "250 to 300": 2, "over 300": 4}, "percent_of_heat_by_branch": {"1": 14, "2": 14, "3": 9, "4": 7, "5": 14, "6": 5, "7 to 30": 37}, "modes_that_carry_the_most_heat": [{"branch": 5, "at": "q = (1/17, 0, 1/3)", "equivalent_wavevectors": 12, "frequency_cm-1": 56, "speed_km_per_s": 5.5, "lifetime_ps": 23, "percent_of_heat": 5.2}, {"branch": 3, "at": "q = (1/17, 0, 0)", "equivalent_wavevectors": 6, "frequency_cm-1": 38, "speed_km_per_s": 5.0, "lifetime_ps": 40, "percent_of_heat": 4.4}, {"branch": 1, "at": "q = (1/17, 0, 1/3)", "equivalent_wavevectors": 12, "frequency_cm-1": 30, "speed_km_per_s": 3.2, "lifetime_ps": 56, "percent_of_heat": 4.2}, {"branch": 1, "at": "q = (1/17, 0, 0)", "equivalent_wavevectors": 6, "frequency_cm-1": 24, "speed_km_per_s": 3.1, "lifetime_ps": 80, "percent_of_heat": 3.4}, {"branch": 2, "at": "q = (1/17, 0, 1/3)", "equivalent_wavevectors": 12, "frequency_cm-1": 31, "speed_km_per_s": 3.1, "lifetime_ps": 47, "percent_of_heat": 3.4}, {"branch": 5, "at": "q = (0, 0, 1/3)", "equivalent_wavevectors": 2, "frequency_cm-1": 42, "speed_km_per_s": 6.7, "lifetime_ps": 52, "percent_of_heat": 3.4}, {"branch": 2, "at": "q = (1/17, 0, 0)", "equivalent_wavevectors": 6, "frequency_cm-1": 25, "speed_km_per_s": 3.2, "lifetime_ps": 53, "percent_of_heat": 2.5}, {"branch": 1, "at": "q = (0, 0, 1/3)", "equivalent_wavevectors": 2, "frequency_cm-1": 20, "speed_km_per_s": 3.1, "lifetime_ps": 160, "percent_of_heat": 2.2}], "heat_capacity_weighted_anharmonic_linewidth_percent_of_frequency": 1.2, "cubic_forces_at_classical_thermal_displacements_percent_of_harmonic": 16, "four_phonon_percent_of_heat_carrying_phonons_scattering": 10, "tunnelling_percent_of_conductivity": 1}, "ground_state": {"method": "r²SCAN", "program": "dft", "energy_above_hull_meV_per_atom": 22, "magnetic_order": "none"}, "notes_on_the_results": {"notes": ["The conductivity would be 14% higher without four-phonon scattering, and 2% lower in the relaxation-time approximation.", "Our own correction for the longest sound waves, which phono3py's mesh samples poorly, gives 12% of the conductivity.", "A separate calculation of its harmonic spectrum, by frozen waves, found no imaginary mode at its own wavevectors."]}, "run_times": {"this_property": ["Drawing of randomly displaced supercells: 1 s on 4 vCPUs (AMD EPYC).", "r²SCAN single point, 72 runs: from 14 s (30 atoms, 50 k-points) to 74 s (50 atoms, 70 k-points) on 16 vCPUs (AMD EPYC), summing to 35 min.", "phono3py and FourPhonon, phonon Boltzmann transport with three-phonon scattering and randomly sampled four-phonon processes, after a fit of force constants to given forces (10 atoms, 867 three-phonon q-points): 2.7 min on 16 vCPUs (AMD EPYC).", "Together these used 10 vCPU-hours."]}}